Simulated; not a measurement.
{"formula": "CaB6", "space_group": "Pm-3m", "property": "Raman spectrum", "method": {"name": "harmonic modes at Γ, from force constants by perturbation theory in r²SCAN", "program": "The DFT code, with our own scripts for the modes and their symmetries", "known_error": "In our tests on 8 metals, half of 23 measured Raman lines were met within 2.1%, but three were 13 to 15% off."}, "notes": ["Only a few kinds of bond are examined in naming a mode's motion, so it may also stretch others.", "The lines' areas aren't calculated.", "The k-points can move a metal's low modes far: in our tests a denser mesh raised one by half in one metal, and made a large imaginary one real in another."], "caution": "Some of these results are doubtful; see the notes after them.", "structure": {"cell": {"a": 4.137}, "sites": [["Ca", "1a", 0, 0, 0], ["B", "6f", 0.2019, 0.5, 0.5]], "relaxed_in": "r²SCAN", "starting_structure": "a measured one from the Crystallography Open Database"}, "values": {"lines_allowed_by_symmetry": 3, "strongest_line_cm-1": null, "strongest_line_percent_of_area": null, "strongest_line_efficiency_1e-9_per_cm_per_sr": null, "total_efficiency_1e-9_per_cm_per_sr": null, "lines": [{"frequency_cm-1": 799, "symmetry": "T2g", "kinetic_energy_and_motion": "B 100%"}, {"frequency_cm-1": 1156, "symmetry": "Eg", "kinetic_energy_and_motion": "B 100%; stretches B–B"}, {"frequency_cm-1": 1280, "symmetry": "A1g", "kinetic_energy_and_motion": "B 100%; stretches B–B"}], "optical_modes_by_where_symmetry_allows_them": {"Raman": "A1g + Eg + T2g", "infrared": "2T1u", "neither Raman nor infrared": "T1g + T2u"}}, "measured": ["The measured highest Raman-active phonon that isn't an LO mode is 1279 cm⁻¹, at room temperature, by Raman scattering, on a powder (Liu et al., Chinese Physics B, 2019).", "A measured frequency includes anharmonicity, which a harmonic one leaves out, and a mode that the measurement doesn't see can lie higher."], "ground_state": {"method": "r²SCAN", "program": "dft", "energy_above_hull_meV_per_atom": 0, "magnetic_order": "none"}, "notes_on_the_results": {"notes": ["In r²SCAN the crystal has no gap, so any laser would be in resonance.", "A separate calculation of its harmonic spectrum, by frozen waves, found no imaginary mode at its own wavevectors.", "The remaining notes are on the crystal's structure and ground state.", "The ground state's bands, in r²SCAN, touch or overlap only slightly, and that functional can close a real gap."]}, "run_times": {"this_property": ["r²SCAN DFPT Γ-point phonons with their ground state (7 atoms, 1,372 k-points): 37 s on 16 vCPUs (AMD EPYC)."]}}